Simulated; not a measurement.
{"formula": "Cu2HgSiS4", "space_group": "I-42m", "property": "Seebeck coefficient against doping and temperature", "of": {"carriers": "electrons"}, "method": {"name": "Boltzmann equation at a constant relaxation time, on r²SCAN's bands with spin–orbit coupling", "program": "The DFT code and BoltzTraP2 26.3.1", "known_error": "In our tests on 18 doped crystals with gaps under 1 eV in r²SCAN, it missed 76 measured coefficients by 24 μV/K in the median, and nine in ten by under 100."}, "notes": ["BoltzTraP2 interpolated the bands from 200 k-points that symmetry leaves distinct, and misses further points near the edges by about 1 meV.", "Each mass is that of one parabolic band with as many electrons and the same conductivity or Seebeck coefficient. Those are of the electrons alone, and count the undoped crystal's own among them.", "The values without an axis are for grains of all orientations side by side.", "While one sign of carrier conducts, the coefficient depends on how the relaxation time changes with energy, and not on its length. The second set of values has scattering in proportion to the density of states, which in doped crystals missed measurements by more, nearly always falling short, and sometimes had the wrong sign.", "Doping only moves the Fermi level in the static crystal's bands, which is crude at 10²¹ per cm³. Phonon drag and polarons are left out, and whether the crystal can be so doped or so heated isn't calculated.", "The remaining notes are on the crystal's structure and ground state.", "r²SCAN puts Cu's and Ag's filled d levels too high, so such a compound's gap is typically 0.6 to 1.1 eV too narrow, and can close."], "caution": "Some of these results are doubtful; see the notes after them.", "values": {"net_doping_per_cm3": [1e+18, 1e+19, 1e+20, 1e+21], "seebeck_coefficient_microvolt_per_K": {"300 K": [-285, -118, -42, null], "600 K": [-384, -202, -99, null], "900 K": [-311, -275, -153, null]}, "seebeck_coefficient_with_scattering_by_density_of_states_microvolt_per_K": {"300 K": [-228, -71, 1, null], "600 K": [-316, -134, -9, null], "900 K": [-313, -183, -34, null]}, "seebeck_coefficient_by_axis_microvolt_per_K": {"a": {"300 K": [-287, -120, -45, null], "600 K": [-388, -206, -106, null], "900 K": [-325, -284, -163, null]}, "c": {"300 K": [-280, -113, -31, null], "600 K": [-372, -189, -67, null], "900 K": [-265, -243, -104, null]}}, "conductivity_over_relaxation_time_1e18_per_ohm_m_s": {"300 K": [0.13, 1.2, 8.5, null], "600 K": [0.12, 1.1, 8.3, null], "900 K": [0.22, 0.99, 7.8, null]}, "conductivity_over_relaxation_time_by_axis_1e18_per_ohm_m_s": {"a": {"300 K": [0.15, 1.4, 10, null], "600 K": [0.13, 1.3, 10, null], "900 K": [0.26, 1.2, 9.7, null]}, "c": {"300 K": [0.1, 0.91, 5.3, null], "600 K": [0.085, 0.78, 4.8, null], "900 K": [0.15, 0.65, 4.2, null]}}, "undoped_seebeck_coefficient_microvolt_per_K": {"600 K": -377, "900 K": -261}, "undoped_seebeck_coefficient_with_scattering_by_density_of_states_microvolt_per_K": {"600 K": -537, "900 K": -340}, "undoped_seebeck_coefficient_by_axis_microvolt_per_K": {"a": {"600 K": -395, "900 K": -277}, "c": {"600 K": -326, "900 K": -204}}, "undoped_conductivity_over_relaxation_time_1e18_per_ohm_m_s": {"600 K": 0.0098, "900 K": 0.17}, "undoped_conductivity_over_relaxation_time_by_axis_1e18_per_ohm_m_s": {"a": {"600 K": 0.011, "900 K": 0.2}, "c": {"600 K": 0.0074, "900 K": 0.12}}, "undoped_carriers_of_each_sign_per_cm3": {"600 K": 7.2e+16, "900 K": 1.5e+18}, "fermi_level_above_the_conduction_band_bottom_eV": {"300 K": [-0.02, 0.07, 0.3, null], "600 K": [-0.1, 0.04, 0.27, null], "900 K": [-0.15, -0.02, 0.23, null]}, "conductivity_mass_in_electron_masses": {"300 K": [0.21, 0.23, 0.33, null], "600 K": [0.24, 0.26, 0.34, null], "900 K": [0.28, 0.29, 0.36, null]}, "seebeck_mass_in_electron_masses": {"300 K": [0.19, 0.2, 0.3, null], "600 K": [0.22, 0.23, 0.38, null], "900 K": [0.28, 0.29, 0.45, null]}, "highest_power_factor_over_relaxation_time_1e10_W_per_m_K2_s": {"300 K": 6.1, "600 K": 18, "900 K": 32}, "doping_at_that_power_factor_per_cm3": {"300 K": 4e+20, "600 K": 4e+20, "900 K": 5e+20}, "seebeck_coefficient_at_that_power_factor_microvolt_per_K": {"300 K": -48, "600 K": -79, "900 K": -103}, "with_a_coefficient_of_at_least_100_microvolt_per_K": {"highest_power_factor_over_relaxation_time_1e10_W_per_m_K2_s": {"300 K": 1.7, "600 K": 7.3}, "doping_at_that_power_factor_per_cm3": {"300 K": 8e+18, "600 K": 9e+19}, "seebeck_coefficient_at_that_power_factor_microvolt_per_K": {"300 K": -132, "600 K": -100}}, "gap_of_these_bands_eV": 0.66}, "structure": {"cell": {"a": 5.467, "c": 10.276}, "sites": [["Cu", "4d", 0, 0.5, 0.25], ["Hg", "2a", 0, 0, 0], ["Si", "2b", 0, 0, 0.5], ["S", "8i", 0.2167, 0.2167, 0.3692]], "relaxed_in": "r²SCAN", "starting_structure": "a calculated one from the Alexandria database"}, "ground_state": {"method": "r²SCAN", "program": "dft", "energy_above_hull_meV_per_atom": 0, "magnetic_order": "none"}, "notes_on_the_results": {"notes": ["The undoped crystal's own electrons and holes change the coefficient by 10 μV/K or more up to 10¹⁸ per cm³ at 900 K, and the second set's often at heavier doping and lower temperature too. Those values hang on the gap, and on giving electrons and holes the same relaxation time. r²SCAN usually makes a gap too narrow. HSE06 gives these bands a gap of 1.56 eV.", "The bands have a gap of 0.66 eV, against a gap of 0.70 eV without spin–orbit coupling.", "Within 0.3 eV of their bottom, the conduction bands have minima at Γ (one valley).", "The undoped values hang on the gap, and the coefficient above all on the assumption that electrons and holes have the same relaxation time. At 600 K they hold only for a perfect crystal, since a real one's defects can outnumber so few carriers. At 300 K the gap is too wide for the sums to give them.", "A null Seebeck coefficient at one doping is where the Fermi level would lie over 0.5 eV beyond the gap, which wasn't calculated.", "The highest power factor is sought among the dopings of 10¹⁷ to 10²¹ per cm³ that give the coefficient the carriers' own sign, and leave the Fermi level within 0.5 eV of the gap. At 300 and 600 K its coefficient is under 100 μV/K in size, so the carriers' own conduction of heat would leave a poor thermoelectric."]}, "run_times": {"this_property": ["r²SCAN+SOC single point with band energies, 3 runs (8 atoms, 147 k-points): from 12 s (bands at 30 k-points) to 22 s (bands at 109 k-points) on 16 vCPUs (AMD EPYC), summing to 52 s.", "r²SCAN+SOC single point with band energies (8 atoms, 147 k-points, bands at 3 k-points): 20 s on 4 vCPUs (AMD EPYC).", "BoltzTraP2, band interpolation and Boltzmann transport (8 atoms, 12 bands, 200 irreducible k-points): 13 s on 4 vCPUs (AMD EPYC).", "BoltzTraP2, band interpolation and search for valleys (8 atoms, 12 bands, 200 irreducible k-points): 13 s on 4 vCPUs (AMD EPYC).", "Together these used 17 vCPU-minutes."]}}